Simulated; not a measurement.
{"formula": "WCr4Ir", "space_group": "F-43m", "property": "a calculation that gave no result", "of": {"calculation": "magnetocrystalline anisotropy", "settings": {"functional": "r2SCAN", "self-consistent": false}}, "method": {"name": "magnetocrystalline anisotropy, for the crystal as relaxed in r²SCAN", "program": "dft"}, "notes": ["The remaining notes are on the crystal's structure and ground state.", "r²SCAN puts the magnetic metals Cr, Fe and Co too low in energy beside many of their compounds, so one that has been made can seem unstable, most of all where that element is among its competing phases."], "caution": "The crystal's structure or ground state is in some doubt; see the notes after the results.", "structure": {"cell": {"a": 6.694}, "sites": [["W", "4a", 0, 0, 0], ["Cr", "16e", 0.6265, 0.6265, 0.6265], ["Ir", "4c", 0.25, 0.25, 0.25]], "relaxed_in": "r²SCAN", "starting_structure": "a calculated one from the Alexandria database"}, "ground_state": {"method": "r²SCAN", "program": "dft", "energy_above_hull_meV_per_atom": 259, "magnetic_order": "antiferromagnetic", "kind_of_order_is_decided_in_this_method": false}, "notes_on_the_results": {"notes": ["The anisotropy is not settled, since the spins' response to spin–orbit coupling comes out unstable. An unstable response may be the method's fault, or the calculated collinear order may be no minimum.", "The remaining notes are on the crystal's structure and ground state.", "The magnetic order is undecided, since the lowest states are too close to rank with confidence. DFT often gives a metal weak moments that the real one lacks, so this one's may not be real.", "In its magnetic order, a distortion strains the crystal by up to 0.3%, which is averaged out in the structure that is given."]}, "run_times": {"this_calculation": ["r²SCAN single point with force-theorem magnetic anisotropy, stopped by an error, 3 runs (6 atoms, 8×8×8 k-mesh, spin-polarised): 37 to 83 s each on 16 vCPUs, summing to 2.8 min."]}}